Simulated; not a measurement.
{"formula": "CuZnGaSe3", "space_group": "Cm", "property": "point defect", "of": {"defect": "Al on Zn's site"}, "method": {"name": "HSE06 supercell at one k-point, with the atoms held where r²SCAN left them after a search in PBEsol, and corrected for its size", "program": "VASP 6.6.1, with our DFT code for the band gap and the permittivities, and pydefect 0.10.1 for the correction", "known_error": "Twenty donors' levels were 0.13 eV from measured ones on average, but the eight deeper than 0.1 eV were 0.3 off and the worst 1.2."}, "notes": ["Charges from +1 to −1 were calculated, in a supercell of 48 atoms whose images lie 9.7 Å apart. There, at one mean-value k-point, away from Γ, VASP relaxed 13 defect structures with PBEsol, and then, with r²SCAN, the best at each charge that the defect held. A relaxation stops, often at its first step in the second functional, once it is predicted to gain under 4 meV more in the first or 8 meV in the second, and that gain is counted. One that runs out of steps may have up to 50 meV left. The size correction (after Kumagai and Oba) uses a static permittivity of 10.3 to 10.9 by axis, from our DFT code's perturbation theory with r²SCAN. That functional gives this crystal a direct gap of only 0.43 eV, so the permittivity is a rough one, from a coarse k-mesh that avoids the points of high symmetry.", "Only the nearest neighbours are listed, so longer bonds may be left out.", "A shallow level's depth isn't the hybrid's own, since the model takes its mass and permittivity from the study in r²SCAN.", "The remaining notes are on the crystal's structure and ground state.", "r²SCAN puts Cu's and Ag's filled d levels too high, so such a compound's gap is typically 0.6 to 1.1 eV too narrow, and can close."], "caution": "Some of these results are doubtful; see the notes after them.", "values": {"host_band_gap_eV": 1.19, "stable_charges": [1, 0], "transition_levels": [{"charges": "+1/0", "above_valence_band_eV": 1.18, "below_conduction_band_eV": 0.01, "kind": "shallow donor"}]}, "structure": {"cell": {"a": 13.153, "b": 3.971, "c": 5.63, "beta": 115.33}, "sites": [["Cu", "2a", 0, 0, 0], ["Zn", "2a", 0.3358, 0, 0.3422], ["Ga", "2a", 0.6635, 0, 0.6838], ["Se", "2a", 0.1636, 0, 0.4212], ["Se", "2a", 0.4996, 0, 0.763], ["Se", "2a", 0.8347, 0, 0.0857]], "relaxed_in": "r²SCAN", "starting_structure": "a calculated one from the Materials Project"}, "ground_state": {"method": "r²SCAN", "program": "our DFT code", "energy_above_hull_meV_per_atom": 15, "magnetic_order": "none"}, "notes_on_the_results": {"notes": ["VASP then ran HSE06 on two of the defect's structures and on the perfect cell, with the atoms held. Those are the states that were stable in r²SCAN or might become so, and the hybrid hasn't tested any other charge. The valence-band top is the perfect cell's highest level, moved by r²SCAN's step from its k-point to the true top, and the gap of 1.2 eV is HSE06's by our DFT code.", "As the Fermi level rises through the gap, the defect's charge goes from +1 to 0. (+1/0) is shallow: no deeper state of its electron was found, and a hydrogen-like model with a calculated band mass of 0.12 free-electron masses binds it by roughly 0.014 eV. No negative state was found to be stable in the gap.", "Counting from the valence-band top, the study from r²SCAN's energies, in the same gap, has (+1/0) shallow, about 0.014 eV from the conduction-band bottom by a hydrogen-like model.", "At a charge of +1, it has 4 Se at 2.39 to 2.44 Å, where Zn had 4 Se at 2.43 to 2.49 Å.", "In HSE06 some of the charge is in a band at a charge of 0, so that state is left out.", "These further numbers aren't settled. A state at a charge of 0 isn't counted, since some of the charge is in a band. If it is counted, then by HSE06's own states, at +1 and 0, (+1/0) lies 0.94 eV inside the conduction band. The energy of so spread an electron depends on the cell. At its one k-point, the perfect crystal's lowest empty level lies 1.27 eV above the conduction-band bottom, and the electron gains up to 0.12 eV by exchange with itself."]}, "run_times": {"this_property": ["Our DFT code, r²SCAN single point (6 atoms, 64 k-points): 9 s on 4 vCPUs (AMD EPYC).", "Our DFT code, HSE06 single point with band energies (6 atoms, 135 k-points, bands at 3 k-points): 2.0 min on 16 vCPUs (AMD EPYC).", "Our DFT code, r²SCAN single point with band energies (6 atoms, 135 k-points, bands at 4 k-points): 13 s on 4 vCPUs (AMD EPYC).", "Our DFT code, r²SCAN DFPT permittivity and Born charges with their ground state (6 atoms, 72 k-points): 1.7 min on 16 vCPUs (AMD EPYC).", "Our DFT code, r²SCAN DFPT Γ-point phonons with their ground state (6 atoms, 72 k-points): 6.8 min on 16 vCPUs (AMD EPYC).", "pydefect, finite-size charge corrections, 16 runs: 2 to 4 s each on 4 vCPUs, summing to 37 s.", "Its runs, timed or not, include those on the perfect crystal, and the semilocal search for the defect's structures."]}}